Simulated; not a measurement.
{"series": "Na on La's site in different crystals", "what_changes": "the host, in order of its band gap", "about": "These values are gathered from the members' own records, and the series may have further members that aren't given here. A pair of members is compared in the methods that have both. The methods disagree on it if two put it in opposite orders, each by more than any stated margin, and it's otherwise too close to tell if one is within that margin. Signs are counted likewise. A percentage is null where the mean size is within the margin. Agreement between methods doesn't show that they're right.", "quantities": [{"quantity": "the acceptor level, at which it turns negative, in eV above the valence-band top", "methods_and_checks": ["Each member is one guest atom in a supercell at one k-point, corrected for the cell's size, and usually by a larger cell in r²SCAN, which in narrow gaps has four. With VASP its structures were searched for in PBEsol and relaxed in r²SCAN, with rVV10 where that is named. The hybrids HSE06 and DD-RSH-CAM, in our DFT code, start mainly from those and from each other's, and r²SCAN's levels are set against HSE06's band edges, so the three aren't independent. Spin–orbit coupling is left out. Where an element has several sites, members may be on different ones. A value that isn't settled is left out, and the members' own records have further doubts. On 104 measured levels r²SCAN was 14% of the gap off on average, which passed our mark. It missed on 3d metals on a site and in Ge. On 105 measured levels HSE06 was 13% of the gap off on average, which passed our mark. It missed on 3d metals on a site, on interstitials and in Ge. On 98 measured levels DD-RSH-CAM was 16% of the gap off on average, which passed our mark. It missed on 3d metals on a site, on interstitials, in Ge, on single acceptors, on interstitial hydrogen and on 3d metals. The tests of the method as it's run here weren't blind: the calculation, and our rules for which values count, were refined after results on those cases had been seen, though nothing was fitted to them. In earlier blind tests against measurement, all three passed our mark on hydrogen and missed it on single donors, and r²SCAN passed it on 3d metals and missed it on single acceptors. A level in the gap is never negative, so the tally of signs says nothing here."], "members": [{"member": "La2O3 (Ia-3)", "note": "It is (0/−2) in HSE06. It rests on a trapped carrier's orbital in r²SCAN. It isn't settled in DD-RSH-CAM.", "r²SCAN": 0.94, "HSE06": 1.15}, {"member": "La2O3 (P-3m1)", "note": "It is (0/−2) in each method. HSE06 isn't given the part of the larger supercell's change that it has already gained.", "r²SCAN": 1.25, "HSE06": 1.37, "DD-RSH-CAM": 2.15}, {"member": "LaAlO3 (R-3c)", "note": "It is (0/−2) in HSE06 and DD-RSH-CAM. It isn't settled in r²SCAN.", "HSE06": 0.6, "DD-RSH-CAM": 1.37}], "agreement": {"margin": 0.05, "all methods": {"on_each_member's_sign": {"agree": 3, "disagree": 0}, "on_each_pair's_order": {"agree": 2, "disagree": 0}}, "r²SCAN against HSE06": {"on_each_member's_sign": {"agree": 2, "disagree": 0}, "on_each_pair's_order": {"agree": 1, "disagree": 0}, "mean_difference": -0.165, "mean_absolute_difference_as_percent_of_the_mean_size": 13.1, "mean_absolute_difference_in_changes_between_members_as_percent_of_their_mean_size": 40.9}, "DD-RSH-CAM against HSE06": {"on_each_member's_sign": {"agree": 2, "disagree": 0}, "on_each_pair's_order": {"agree": 1, "disagree": 0}, "mean_difference": 0.775, "mean_absolute_difference_as_percent_of_the_mean_size": 78.7, "mean_absolute_difference_in_changes_between_members_as_percent_of_their_mean_size": 1.3}}}, {"quantity": "formation energy from the elements at 0 K, with the Fermi level in mid-gap, in eV", "methods_and_checks": ["The guest comes from its element at 0 K, and any atom that it replaces returns to its own, so no compound limits their chemical potentials. The Fermi level is in the middle of HSE06's gap, and each method has its own lowest charge there. The elements have r²SCAN's structures and magnetic orders in each method, but for weak moments and moves worth under 0.05 eV, and any change that r²SCAN found in a larger supercell is added in each. Unless it's noted otherwise, the r²SCAN and rev-vdW-DF2 values are VASP's, shifted by our DFT code's difference from it on single points in r²SCAN. The HSE06 value comes from the same code and supercells as its levels, with no dispersion forces. The rev-vdW-DF2 value comes from single points in VASP on r²SCAN's structures and spins, at each charge within 0.5 eV of the lowest in r²SCAN. HSE06's and rev-vdW-DF2's formation energies haven't been checked against measurements."], "members": [{"member": "La2O3 (Ia-3)", "note": "HSE06's value rests on elemental La, and a hybrid is poorly suited to a metal with partly filled d bands.", "r²SCAN": 6.05, "HSE06": 6.14, "rev-vdW-DF2": 5.6}, {"member": "La2O3 (P-3m1)", "note": "HSE06's value rests on elemental La, and a hybrid is poorly suited to a metal with partly filled d bands. HSE06 isn't given the part of the larger supercell's change that it has already gained.", "r²SCAN": 5.24, "HSE06": 5.28, "rev-vdW-DF2": 4.83}, {"member": "LaAlO3 (R-3c)", "note": "HSE06's value rests on elemental La, and a hybrid is poorly suited to a metal with partly filled d bands.", "r²SCAN": 5.19, "HSE06": 5.04, "rev-vdW-DF2": 4.91}], "agreement": {"margin": 0.1, "all methods": {"on_each_member's_sign": {"agree": 3, "disagree": 0}, "on_each_pair's_order": {"agree": 2, "disagree": 0, "too_close_to_tell": 1}}, "HSE06 against r²SCAN": {"on_each_member's_sign": {"agree": 3, "disagree": 0}, "on_each_pair's_order": {"agree": 2, "disagree": 0, "too_close_to_tell": 1}, "mean_difference": -0.00667, "mean_absolute_difference_as_percent_of_the_mean_size": 1.7, "mean_absolute_difference_in_changes_between_members_as_percent_of_their_mean_size": 27.9}, "rev-vdW-DF2 against r²SCAN": {"on_each_member's_sign": {"agree": 3, "disagree": 0}, "on_each_pair's_order": {"agree": 2, "disagree": 0, "too_close_to_tell": 1}, "mean_difference": -0.38, "mean_absolute_difference_as_percent_of_the_mean_size": 6.9, "mean_absolute_difference_in_changes_between_members_as_percent_of_their_mean_size": 19.8}}}]}